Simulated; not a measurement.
{"material": "amorphous Zn₀.₉Ta₀.₁O₁.₁₅ on 4H-SiC", "family": "amorphous insulators on GaN and silicon carbide", "design": {"channel": "4H-SiC", "host": "Zn", "guest": "Ta", "share": 0.1, "nitrogen": 0}, "what": "one cell of amorphous Zn₀.₉Ta₀.₁O₁.₁₅", "formula": "Ta6Zn55O70", "method": "Quenched from the melt with the learned potential PET-MAD, which also gave the vibrations, and relaxed with its cell in r²SCAN (our DFT code). The gap with vibrations is from one snapshot, so its difference from the gap at rest is noisy. A gap is at Γ. It passes over one filled level for every 20 anions, and up to as many empty ones that are spread over fewer than ten atoms. The optical permittivity is from r²SCAN in VASP.", "check_against_measurements": {"summary": "Barriers for holes were compared with 18 photoemission values from three groups, mostly of simple oxides on GaN. A change of insulator within one group's values was 0.63 eV off, against 1.03 eV for predicting no change, but among the metal oxides alone it was hardly better than predicting no change. Barriers for electrons failed the same check (1.6 eV off, no better than no change), and oxynitrides, the interface's own dipole and the other properties are unchecked.", "properties": {"barrier for holes": {"bar": "missed, with an error in a change of 0.63 eV, where 0.5 was allowed and predicting no change gives 1.03", "least_change_taken_as_resolved": "0.65 eV"}}, "failed": {"barrier for electrons": "an error in a change of 1.63 eV, against a bar of 0.50 and 1.60 for predicting no change"}}, "known_limit": "Against 12 measured cases on GaN and SiC, ten of this method's conduction edges were within about 0.8 eV, as often high as low. MgO's was about 3 eV too low, and that of an oxide of Al and Ti 1.5 eV too high. So a change in the barrier for electrons between insulators was no better than predicting none.", "caveats": ["By our own rule, a cell is partly crystallised if its cations' strongest Bragg peak is over half a perfect crystal's. Glassy ones have 0.15 to 0.4 of it, and some lie between.", "The hybrid's gaps of these glasses can miss those of real films by about 2 eV either way. Silica's is 9.9 eV against a measured 8.9 (Afanas'ev and Stesmans, 2000), and MgO's barriers on GaN are 2.3 eV for holes and 0.1 for electrons, against a measured 1.2 and 2.8 (Supardan and colleagues, 2019)."], "quench_ps": 15.3, "partly_crystallised": false, "density_g_cm3": 6.039, "optical_permittivity_zz": 4.235, "gap_ev": {"r2scan": 1.819, "hse06": 3.032, "dielectric_dependent_pbe0": 3.624, "dielectric_dependent_pbe0_with_vibrations": 3.473}, "cations": {"Ta": {"anions_around": 5.667, "median_bond_angstrom": 1.953}, "Zn": {"anions_around": 4.091, "median_bond_angstrom": 1.987}}, "largest_force_left_ev_angstrom": 0.053, "structure_from_learned_potential": {"lattice_angstrom": [[11.755, 0.0, 0.0], [0.0, 11.755, 0.0], [0.0, 0.0, 11.755]], "sites_fractional": [["Zn", 0.07, 0.5635, 0.1886], ["Zn", 0.5715, 0.424, 0.2746], ["Zn", 0.9947, 0.4475, 0.9664], ["O", 0.7153, 0.4671, 0.3648], ["O", 0.9439, 0.8849, 0.5561], ["Ta", 0.0947, 0.765, 0.9584], ["Zn", 0.1148, 0.2653, 0.0641], ["Ta", 0.8324, 0.2149, 0.0877], ["Zn", 0.8195, 0.9999, 0.535], ["O", 0.7519, 0.1876, 0.9535], ["O", 0.7776, 0.5238, 0.7215], ["Zn", 0.4091, 0.2243, 0.6591], ["O", 0.7709, 0.7978, 0.786], ["O", 0.9125, 0.4179, 0.5494], ["O", 0.1714, 0.9674, 0.6848], ["O", 0.2346, 0.8596, 0.8989], ["O", 0.2691, 0.2751, 0.0152], ["O", 0.2599, 0.7524, 0.6575], ["Zn", 0.8394, 0.4259, 0.2597], ["Zn", 0.5531, 0.1511, 0.2144], ["Ta", 0.3093, 0.5701, 0.3175], ["O", 0.7687, 0.3769, 0.1119], ["Zn", 0.4401, 0.2352, 0.4113], ["O", 0.1153, 0.8789, 0.0787], ["O", 0.1599, 0.8413, 0.4286], ["Zn", 0.4343, 0.8712, 0.2649], ["Zn", 0.8885, 0.9485, 0.2192], ["O", 0.4517, 0.4755, 0.3791], ["O", 0.8757, 0.2551, 0.2606], ["Zn", 0.8854, 0.7301, 0.1523], ["O", 0.4116, 0.7064, 0.2854], ["Zn", 0.5034, 0.4098, 0.0255], ["O", 0.1252, 0.1474, 0.185], ["Zn", 0.7796, 0.5228, 0.5533], ["Zn", 0.1777, 0.2139, 0.5123], ["Zn", 0.6507, 0.1968, 0.6426], ["Zn", 0.5358, 0.7702, 0.9325], ["Zn", 0.3145, 0.9064, 0.051], ["O", 0.6403, 0.4088, 0.5794], ["O", 0.1095, 0.4441, 0.084], ["Zn", 0.067, 0.0368, 0.052], ["Zn", 0.0895, 0.9577, 0.5309], ["O", 0.8936, 0.0356, 0.7228], ["O", 0.0461, 0.428, 0.8088], ["Zn", 0.9018, 0.8688, 0.7209], ["Zn", 0.9111, 0.2424, 0.586], ["O", 0.7091, 0.1228, 0.171], ["O", 0.7785, 0.1775, 0.5061], ["O", 0.5141, 0.1515, 0.555], ["Zn", 0.2657, 0.1522, 0.8935], ["Zn", 0.6946, 0.3197, 0.4531], ["Zn", 0.0322, 0.2233, 0.291], ["O", 0.6047, 0.9188, 0.9621], ["Ta", 0.0457, 0.4651, 0.4604], ["Zn", 0.4629, 0.6369, 0.1407], ["Zn", 0.0515, 0.0739, 0.7613], ["O", 0.4191, 0.9706, 0.7219], ["Zn", 0.4126, 0.6559, 0.6732], ["O", 0.0589, 0.2947, 0.4294], ["O", 0.549, 0.6602, 0.581], ["Zn", 0.4731, 0.7322, 0.4445], ["O", 0.6654, 0.6664, 0.9645], ["O", 0.6432, 0.4315, 0.9251], ["Zn", 0.6832, 0.7608, 0.5475], ["O", 0.2021, 0.4671, 0.3851], ["O", 0.5594, 0.969, 0.2412], ["Zn", 0.6578, 0.9146, 0.3662], ["O", 0.7984, 0.8626, 0.0959], ["Zn", 0.5401, 0.5122, 0.5076], ["Ta", 0.2895, 0.8775, 0.7495], ["O", 0.6693, 0.925, 0.5461], ["Zn", 0.3781, 0.1792, 0.0898], ["Zn", 0.3847, 0.3975, 0.8076], ["O", 0.3329, 0.5142, 0.7022], ["O", 0.9658, 0.8088, 0.2797], ["O", 0.4384, 0.8967, 0.4589], ["Zn", 0.9457, 0.7554, 0.4413], ["O", 0.961, 0.2838, 0.0171], ["O", 0.2841, 0.9252, 0.2209], ["O", 0.1858, 0.6594, 0.2562], ["O", 0.1114, 0.1016, 0.9094], ["Zn", 0.759, 0.8438, 0.9393], ["O", 0.9181, 0.0731, 0.1115], ["O", 0.3295, 0.6255, 0.4818], ["O", 0.8055, 0.6692, 0.4845], ["O", 0.9796, 0.4938, 0.3111], ["O", 0.177, 0.639, 0.8858], ["O", 0.061, 0.1949, 0.6411], ["Zn", 0.7272, 0.6355, 0.3305], ["Zn", 0.1881, 0.7055, 0.5143], ["O", 0.3886, 0.1669, 0.2599], ["O", 0.1881, 0.0678, 0.4363], ["Zn", 0.2477, 0.0825, 0.2723], ["Zn", 0.2669, 0.4408, 0.0485], ["Zn", 0.3415, 0.6512, 0.917], ["Zn", 0.6598, 0.4064, 0.7534], ["O", 0.0466, 0.627, 0.4946], ["O", 0.3843, 0.492, 0.9432], ["Zn", 0.8996, 0.414, 0.7376], ["Zn", 0.7712, 0.1462, 0.3323], ["O", 0.4227, 0.7521, 0.809], ["O", 0.9944, 0.8169, 0.8552], ["O", 0.6247, 0.1057, 0.7833], ["O", 0.7883, 0.6018, 0.178], ["O", 0.3499, 0.501, 0.1776], ["Zn", 0.6625, 0.9652, 0.1122], ["O", 0.5887, 0.2665, 0.3356], ["Zn", 0.1383, 0.8218, 0.2542], ["Zn", 0.2906, 0.9389, 0.439], ["O", 0.8075, 0.9888, 0.3585], ["Zn", 0.1673, 0.5401, 0.7499], ["Zn", 0.595, 0.2308, 0.9042], ["O", 0.5227, 0.2504, 0.0539], ["O", 0.6256, 0.7543, 0.3695], ["Zn", 0.7936, 0.1262, 0.8081], ["O", 0.4042, 0.7524, 0.0419], ["O", 0.3767, 0.0477, 0.973], ["Zn", 0.5116, 0.0147, 0.8639], ["O", 0.2863, 0.2582, 0.7673], ["Zn", 0.5186, 0.9866, 0.5798], ["Zn", 0.3002, 0.4523, 0.5438], ["Zn", 0.7791, 0.6433, 0.8247], ["O", 0.1401, 0.4462, 0.6049], ["O", 0.0156, 0.6726, 0.0646], ["Ta", 0.7244, 0.5239, 0.0356], ["O", 0.5193, 0.3107, 0.7685], ["O", 0.8592, 0.5384, 0.9479], ["O", 0.3274, 0.2885, 0.5211], ["O", 0.797, 0.2776, 0.7216], ["O", 0.5757, 0.5175, 0.1372], ["Zn", 0.1366, 0.3155, 0.7237]]}, "structure_after_r2scan": {"lattice_angstrom": [[12.318, 0.187, -0.15], [0.187, 11.438, 0.017], [-0.15, 0.017, 11.327]], "sites_fractional": [["Zn", 0.0712, 0.5558, 0.1979], ["Zn", 0.5814, 0.431, 0.298], ["Zn", 0.9858, 0.467, 0.9763], ["O", 0.7229, 0.4655, 0.3889], ["O", 0.9469, 0.8991, 0.5506], ["Ta", 0.1034, 0.7542, 0.9594], ["Zn", 0.1125, 0.2596, 0.0352], ["Ta", 0.8379, 0.2157, 0.0666], ["Zn", 0.8142, 0.9929, 0.512], ["O", 0.7431, 0.1866, 0.935], ["O", 0.7828, 0.5395, 0.7044], ["Zn", 0.3512, 0.1637, 0.6421], ["O", 0.7735, 0.7983, 0.7486], ["O", 0.923, 0.428, 0.5542], ["O", 0.1535, 0.9593, 0.7009], ["O", 0.237, 0.8603, 0.9161], ["O", 0.2709, 0.2745, 0.0134], ["O", 0.2632, 0.7615, 0.6512], ["Zn", 0.8342, 0.4277, 0.2597], ["Zn", 0.5815, 0.1653, 0.2167], ["Ta", 0.3117, 0.5562, 0.3213], ["O", 0.7586, 0.3716, 0.1034], ["Zn", 0.4314, 0.2581, 0.4092], ["O", 0.1017, 0.8673, 0.0876], ["O", 0.156, 0.8301, 0.4221], ["Zn", 0.4371, 0.9828, 0.291], ["Zn", 0.8922, 0.9364, 0.1919], ["O", 0.4516, 0.4471, 0.4014], ["O", 0.8832, 0.2596, 0.2446], ["Zn", 0.8811, 0.7195, 0.1205], ["O", 0.4081, 0.681, 0.3052], ["Zn", 0.4691, 0.4268, 0.0878], ["O", 0.1242, 0.1527, 0.1809], ["Zn", 0.7993, 0.5351, 0.5339], ["Zn", 0.1605, 0.2052, 0.5177], ["Zn", 0.5634, 0.2283, 0.6749], ["Zn", 0.5441, 0.7915, 0.9204], ["Zn", 0.3409, 0.9053, 0.0635], ["O", 0.6132, 0.3748, 0.6095], ["O", 0.1058, 0.4315, 0.089], ["Zn", 0.0744, 0.0318, 0.0604], ["Zn", 0.0947, 0.9537, 0.5326], ["O", 0.8852, 0.0102, 0.7952], ["O", 0.0512, 0.4423, 0.8198], ["Zn", 0.9193, 0.8589, 0.713], ["Zn", 0.9179, 0.2502, 0.5724], ["O", 0.7251, 0.1245, 0.1571], ["O", 0.8013, 0.1684, 0.4895], ["O", 0.4814, 0.154, 0.5468], ["Zn", 0.2727, 0.1405, 0.8974], ["Zn", 0.6921, 0.2965, 0.4812], ["Zn", 0.0336, 0.2393, 0.2787], ["O", 0.6152, 0.9407, 0.9314], ["Ta", 0.0522, 0.4691, 0.4611], ["Zn", 0.5128, 0.6945, 0.1784], ["Zn", 0.0358, 0.0687, 0.7814], ["O", 0.3823, 0.0052, 0.7305], ["Zn", 0.4023, 0.6551, 0.663], ["O", 0.0447, 0.2909, 0.4346], ["O", 0.5486, 0.6662, 0.575], ["Zn", 0.4974, 0.7498, 0.4302], ["O", 0.6518, 0.6639, 0.9498], ["O", 0.6396, 0.427, 0.9081], ["Zn", 0.6951, 0.7609, 0.5965], ["O", 0.1882, 0.4622, 0.379], ["O", 0.5746, 0.9884, 0.2253], ["Zn", 0.6706, 0.9004, 0.3391], ["O", 0.8028, 0.8631, 0.0581], ["Zn", 0.5354, 0.5041, 0.5333], ["Ta", 0.2839, 0.8837, 0.7595], ["O", 0.673, 0.9133, 0.5168], ["Zn", 0.3803, 0.1847, 0.1021], ["Zn", 0.379, 0.3678, 0.8286], ["O", 0.3428, 0.5026, 0.7182], ["O", 0.9612, 0.7911, 0.2634], ["O", 0.4412, 0.9098, 0.4543], ["Zn", 0.9388, 0.7621, 0.4317], ["O", 0.9546, 0.2907, 0.9979], ["O", 0.2945, 0.9322, 0.2284], ["O", 0.1967, 0.6483, 0.239], ["O", 0.1184, 0.1114, 0.9206], ["Zn", 0.7733, 0.9142, 0.8872], ["O", 0.9239, 0.0713, 0.095], ["O", 0.3161, 0.5984, 0.4959], ["O", 0.7967, 0.6942, 0.4746], ["O", 0.9711, 0.4967, 0.3119], ["O", 0.2017, 0.6323, 0.9053], ["O", 0.0499, 0.1855, 0.6523], ["Zn", 0.7331, 0.6418, 0.3242], ["Zn", 0.1828, 0.6924, 0.5199], ["O", 0.3866, 0.1543, 0.2743], ["O", 0.1935, 0.0557, 0.4465], ["Zn", 0.2379, 0.0925, 0.2815], ["Zn", 0.2533, 0.4441, 0.0487], ["Zn", 0.3656, 0.6514, 0.9287], ["Zn", 0.7021, 0.4034, 0.755], ["O", 0.0387, 0.6348, 0.4983], ["O", 0.3814, 0.4855, 0.9573], ["Zn", 0.9154, 0.4346, 0.734], ["Zn", 0.7966, 0.1402, 0.3164], ["O", 0.4194, 0.7618, 0.8055], ["O", 0.0141, 0.7906, 0.8357], ["O", 0.6316, 0.0779, 0.7207], ["O", 0.7886, 0.5966, 0.1728], ["O", 0.3476, 0.4558, 0.1955], ["Zn", 0.6721, 0.9699, 0.0917], ["O", 0.5943, 0.2671, 0.3492], ["Zn", 0.1264, 0.8063, 0.252], ["Zn", 0.2898, 0.9065, 0.4264], ["O", 0.8123, 0.971, 0.3352], ["Zn", 0.183, 0.5325, 0.7657], ["Zn", 0.6018, 0.2643, 0.9485], ["O", 0.5189, 0.266, 0.0905], ["O", 0.6124, 0.749, 0.3041], ["Zn", 0.7758, 0.1373, 0.7696], ["O", 0.4343, 0.761, 0.0463], ["O", 0.3877, 0.0499, 0.9852], ["Zn", 0.5105, 0.0544, 0.8519], ["O", 0.2699, 0.2492, 0.7635], ["Zn", 0.5525, 0.0056, 0.5698], ["Zn", 0.2965, 0.4358, 0.5625], ["Zn", 0.7745, 0.6532, 0.8301], ["O", 0.1414, 0.4483, 0.6138], ["O", 0.0159, 0.6536, 0.0502], ["Ta", 0.7068, 0.5229, 0.0301], ["O", 0.4896, 0.239, 0.826], ["O", 0.842, 0.5399, 0.9478], ["O", 0.3007, 0.2767, 0.5144], ["O", 0.8237, 0.2903, 0.719], ["O", 0.5813, 0.5287, 0.1516], ["Zn", 0.1228, 0.3103, 0.7362]]}, "run_times": ["r²SCAN and HSE06 on the channel's crystal in our DFT code (8 atoms): 8 s on 16 vCPUs (Intel Xeon).", "melt, quench and vibrations of the glass with PET-MAD, 6 runs (131 atoms): 2,982 to 3,126 s each on 4 vCPUs (AMD EPYC).", "r²SCAN relaxation of the glass in our DFT code, 6 runs (131 atoms): 144 to 1,215 s each on 16 vCPUs (AMD EPYC, Intel Xeon).", "levels of the glass in our DFT code, once with HSE06 and twice with dielectric-dependent PBE0, 6 runs (131 atoms): 438 to 1,562 s each on 16 vCPUs (AMD EPYC, Intel Xeon).", "melt and quench of the insulator on the channel with PET-MAD, 10 runs (303 atoms): 1,312 to 2,355 s each on 16 vCPUs (AMD EPYC).", "r²SCAN relaxation of the stack in our DFT code, 10 runs (399 atoms): 223 to 503 s each on 16 vCPUs (AMD EPYC, Intel Xeon)."]}